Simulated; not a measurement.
{"formula": "Zn3(BO3)2", "space_group": "P-1", "property": "surface energy and band edges", "of": {"face": "(0 0 1)", "termination": "O, with ZnB at 0.35 Å beneath it as cut"}, "method": {"name": "r²SCAN on a slab, with HSE06 for the band edges that are marked so", "program": "dft", "known_error": "In our tests on ten faces, ionisation energies were on average 0.4 eV off in HSE06 and 0.8 in r²SCAN, and up to 1.1 and 1.7 too low (MgO), and seven faces' affinities 0.3 and 0.4 eV off on average, and up to 0.9 and 1.2; the surface energy is untested."}, "notes": ["The band edges are the crystal's own, and leave out the face's states in the gap.", "The cut breaks 4.0 B–O (1.38 Å) and 4.0 Zn–O (1.92 Å) bonds per nm², for the two new faces together.", "The slab is bare and stoichiometric. A learned potential (PET-OMat) chose its cut and starting positions, from which r²SCAN relaxed it, with its middle held. A reconstruction may have been missed.", "The remaining notes are on the crystal's structure and ground state.", "The gap in r²SCAN is typically 20 to 30% too narrow, by our tests."], "values": {"surface_energy_J_per_m2": 0.74, "ionisation_energy_eV": 7.27, "electron_affinity_eV": 3.8, "ionisation_energy_hse06_eV": 8.17, "electron_affinity_hse06_eV": 3.32, "gap_at_face_eV": 3.14, "filled_surface_states_above_valence_top_eV": 0.33, "tensile_surface_stress_averaged_over_directions_N_per_m": -1.1, "outer_atoms_move_out_from_slab_middle_A": {"O": -0.28}}, "structure": {"cell": {"a": 6.292, "b": 8.234, "c": 10.016, "alpha": 90.16, "beta": 90.25, "gamma": 73.27}, "sites": [["Zn", "2i", 0.0151, 0.2885, 0.4186], ["Zn", "2i", 0.1083, 0.0665, 0.1566], ["Zn", "2i", 0.2227, 0.1054, 0.6767], ["Zn", "2i", 0.2498, 0.4006, 0.076], ["Zn", "2i", 0.4389, 0.7171, 0.1782], ["Zn", "2i", 0.4806, 0.7221, 0.6605], ["B", "2i", 0.1572, 0.577, 0.326], ["B", "2i", 0.1829, 0.5867, 0.8247], ["B", "2i", 0.3391, 0.9006, 0.9164], ["B", "2i", 0.3354, 0.9324, 0.4131], ["O", "2i", 0.0031, 0.3081, 0.1156], ["O", "2i", 0.0257, 0.7162, 0.3915], ["O", "2i", 0.1691, 0.0088, 0.8442], ["O", "2i", 0.1813, 0.0631, 0.3497], ["O", "2i", 0.2199, 0.5932, 0.1966], ["O", "2i", 0.2288, 0.4225, 0.3894], ["O", "2i", 0.2401, 0.6161, 0.6965], ["O", "2i", 0.3053, 0.4478, 0.8945], ["O", "2i", 0.3296, 0.9042, 0.0535], ["O", "2i", 0.3273, 0.9138, 0.5495], ["O", "2i", 0.4903, 0.2136, 0.1488], ["O", "2i", 0.498, 0.1787, 0.6597]], "relaxed_in": "r²SCAN", "starting_structure": "a calculated one from the Materials Project", "slab": {"atoms": 132, "thickness_A": 30.0, "surface_cell": {"a": 6.29, "b": 8.23, "gamma": 73.3}}}, "ground_state": {"method": "r²SCAN", "program": "dft", "energy_above_hull_meV_per_atom": 25, "magnetic_order": "none"}, "notes_on_the_results": {"notes": ["Relaxing forms new B–O bonds of 1.38 Å in place of severed ones."]}, "run_times": {"this_property": ["The learned potential PET-OMat, first guess at the structure, which DFT may not use (44 atoms): 19 s on 4 vCPUs (AMD EPYC).", "The learned potential PET-OMat, screening and relaxations of candidate slabs, 4 runs: from 2.8 min (at most 128 atoms, 1 face) to 16 min (at most 200 atoms, 7 faces) on 16 vCPUs (AMD EPYC), summing to 29 min.", "r²SCAN relaxation in a fixed cell (88 atoms, 4 k-points, cell with vacuum, 6 steps): 4 s on one H100 GPU.", "r²SCAN relaxation in a fixed cell (88 atoms, 4 k-points, cell with vacuum, 6 steps): 65 s on 16 vCPUs (Intel Xeon).", "r²SCAN single point, 5 runs: from 15 s (44 atoms, 30 k-points) to 67 s (88 atoms, 6 k-points, cell with vacuum) on 4 vCPUs, summing to 2.7 min.", "r²SCAN relaxation in a fixed cell, 6 runs (cell with vacuum): from 30 s (88 atoms, 6 k-points, 6 steps) to 58 s (132 atoms, 4 k-points, 7 steps) on 16 vCPUs (AMD EPYC), summing to 4.4 min.", "r²SCAN single point, 10 runs (cell with vacuum): from 15 s (88 atoms, 4 k-points) to 49 s (132 atoms, 12 k-points) on 16 vCPUs (AMD EPYC), summing to 5.1 min.", "r²SCAN single point with band energies, 6 runs: from 8 s (44 atoms, 12 k-points, bands at 1 k-point) to 2.0 min (132 atoms, 12 k-points, bands at 20 k-points, cell with vacuum) on 16 vCPUs (AMD EPYC), summing to 6.1 min.", "HSE06 single point with band energies (44 atoms, 12 k-points, bands at 3 k-points): 37 s on 16 vCPUs (AMD EPYC).", "HSE06 single point, 4 runs (88 atoms, 4 k-points, cell with vacuum): 83 s to 1.9 min each on 16 vCPUs (AMD EPYC), summing to 7.0 min.", "Together these used 14 vCPU-hours and 4 s of an H100.", "These runs were for 4 cuts of its faces together."]}}